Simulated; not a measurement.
{"formula": "CsRbPdI4", "space_group": "Pmmm", "property": "spin–orbit splittings at the band edges", "method": {"name": "r²SCAN with spin–orbit coupling", "program": "dft", "known_error": "In our tests on 11 semiconductors with no atom heavier than tellurium, r²SCAN's split-off energies were typically 5% under the measured ones (in Carrier and Wei, arXiv:cond-mat/0403409), while its gaps are usually too narrow, and its spin splittings have had only one test against measurement (Sakano et al., arXiv:1205.3005)."}, "notes": ["The bands, and so the gap, were made self-consistent with spin–orbit coupling, with no atom moved.", "The crystal has an inversion, which with time reversal keeps every level twofold, so no band's spins are split.", "Coordinates of k are in the reciprocal axes of the conventional cell.", "The remaining notes are on the crystal's structure and ground state.", "In our tests on compounds of Rh, Ir, Pd, Pt or Au with oxygen or a halogen, the gap in r²SCAN+rVV10 was typically 30 to 50% narrower than HSE06's, which may itself be too wide."], "values": {"r²SCAN_gap_without_the_coupling_eV": 1.18, "r²SCAN_gap_with_the_coupling_eV": 1.1, "valence_top_at": "zone-boundary point k = (0.5, 0, 0)", "conduction_bottom_at": "zone-boundary point k = (0, 0.5, 0.5)", "valence_spin_splitting_meV": 0, "valence_spin_splitting_coefficient_α_eV_Å": 0, "conduction_spin_splitting_meV": 0, "conduction_spin_splitting_coefficient_α_eV_Å": 0}, "structure": {"cell": {"a": 4.871, "b": 8.033, "c": 8.324}, "sites": [["Cs", "1a", 0, 0, 0], ["Rb", "1g", 0, 0.5, 0.5], ["Pd", "1d", 0.5, 0, 0.5], ["I", "4v", 0.5, 0.2341, 0.2768]], "relaxed_in": "r²SCAN+rVV10", "starting_structure": "a calculated one from the Open Quantum Materials Database"}, "ground_state": {"method": "r²SCAN+rVV10", "program": "dft", "energy_above_hull_meV_per_atom": 28, "magnetic_order": "none"}, "notes_on_the_results": {"notes": ["Without the coupling, neither edge is a threefold level that lies clear of the other bands, so no split-off energy is given."]}, "run_times": {"this_property": ["r²SCAN single point, 2 runs (7 atoms): 9 s (45 k-points) and 25 s (128 k-points) on 4 vCPUs (Intel Xeon).", "r²SCAN single point with band energies, 2 runs (7 atoms, 45 k-points): 20 s (bands at 15 k-points) and 33 s (bands at 55 k-points) on 4 vCPUs (Intel Xeon).", "r²SCAN+SOC single point with band energies (7 atoms, 45 k-points, with a search for the band edges over many further k-points): 20 s on 16 vCPUs (Intel Xeon).", "Together these used 11 vCPU-minutes."]}}